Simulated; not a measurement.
{"formula": "LiC12", "space_group": "P6/mmm", "property": "plasma frequency and Fermi velocity", "method": {"name": "r²SCAN+rVV10", "program": "The DFT code and BoltzTraP2 26.3.1", "known_error": "In our tests on 28 metals, its plasma frequencies missed the measured ones by 13% in the median and were mostly too high, most of all in the magnets Fe and FeSn, at 1.7 and 2.6 times the measured."}, "notes": ["BoltzTraP2 interpolated the bands from 364 irreducible k-points. The sums over the Fermi surface are at 300 K, without spin–orbit coupling. The plasma frequency is Drude's, unscreened. All electrons are taken to have one mean free path λ, which isn't calculated. Correlations that make electrons heavier are left out."], "structure": {"cell": {"a": 4.278, "c": 6.946}, "sites": [["Li", "1a", 0, 0, 0], ["C", "12n", 0.3332, 0, 0.2666]], "relaxed_in": "r²SCAN+rVV10", "starting_structure": "a calculated one from the Materials Project"}, "values": {"plasma_frequency_eV": 4.87, "rms_fermi_velocity_1e5_m_per_s": 7.74, "resistivity_times_mean_free_path_1e-16_ohm_m2": 16.8, "lowest_plasma_frequency_eV": 2.32, "highest_plasma_frequency_eV": 5.74, "resistivity_times_mean_free_path_along_best_axis_1e-16_ohm_m2": 12.5, "resistivity_times_mean_free_path_along_worst_axis_1e-16_ohm_m2": 52.5}, "ground_state": {"method": "r²SCAN+rVV10", "program": "dft", "energy_above_hull_meV_per_atom": 0, "magnetic_order": "none"}, "notes_on_the_results": {"notes": ["The plasma frequency is 5.74 eV in the ab plane and 2.32 along c, with a root mean square of 4.87. On their own k-mesh, these sums have 0.13 states per eV and atom at the Fermi level.", "The resistivity times λ is 12.5 × 10⁻¹⁶ Ω m² in the ab plane and 52.5 along c, with a harmonic mean of 16.8."]}, "run_times": {"this_property": ["r²SCAN+rVV10 single point with band energies, 5 runs (13 atoms, 486 k-points): from 4 s (bands at 64 k-points) to 9 s (bands at 320 k-points) on 16 vCPUs (AMD EPYC), summing to 35 s.", "BoltzTraP2, band interpolation and Boltzmann transport, 3 runs (13 atoms, 4 bands): from 8 s (364 irreducible k-points) to 9 s (162 irreducible k-points) on 4 vCPUs (AMD EPYC), summing to 26 s.", "Together these used 11 vCPU-minutes."]}}